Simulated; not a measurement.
{"formula": "KPb2NpBr8", "space_group": "P2/m", "property": "magnetic ground state among collinear orders", "method": {"name": "r²SCAN+U (U = 1 eV on Np)", "program": "dft", "known_error": "Our tests don't give its error for the magnetic order of a compound of Np or Pu, and it can choose the wrong order, or give one to a crystal that really has none."}, "notes": ["The moments are spins alone, and a site's is that within a sphere whose radius is about 0.4 of its atom's shortest bond.", "The values with spin–orbit coupling rest on a further run, with no atom moved and the spins started along c. All the others leave it out. A small change in an actinide's spin doesn't show that the coupling matters little.", "The moments on neptunium are the spins alone, without the orbital moment, which opposes the spin and is usually as large or larger. The real moments on neptunium, and their order, may be quite different, or they may vanish.", "With spin–orbit coupling a gap in r²SCAN+U is usually too narrow, so it needn't be nearer the real one than the gap without."], "caution": "Some of these results are doubtful; see the notes after them.", "structure": {"cell": {"a": 6.942, "b": 9.184, "c": 7.168, "beta": 90.69}, "sites": [["K", "1a", 0, 0, 0], ["Pb", "2l", 0.5, 0.2456, 0.5], ["Np", "1b", 0, 0.5, 0], ["Br", "2m", 0.2643, 0, 0.6332], ["Br", "2n", 0.2418, 0.5, 0.6663], ["Br", "4o", 0.2501, 0.2741, 0.1497]], "relaxed_in": "r²SCAN+U (U = 1 eV on Np)", "starting_structure": "a calculated one from the Alexandria database"}, "values": {"magnetic_order": "ferromagnetic", "kind_of_order_is_decided_in_this_method": false, "net_moment_μB_per_formula_unit": 4.0, "magnetisation_T": 0.1, "site_moments_μB": {"Np": 3.78}, "with_spin_orbit": {"sizes_of_spin_moments_μB": {"Np": 3.65}, "net_spin_moment_μB_per_formula_unit": 3.88}, "without_it_on_the_same_k_points": {"sizes_of_spin_moments_μB": {"Np": 3.78}, "net_spin_moment_μB_per_formula_unit": 4.0}, "list_of_orders": [{"order": "spins opposed in none of the Np–Np pairs at 6.94 Å, all at 7.17 Å and all at 9.18 Å", "energy_meV_per_magnetic_atom": -0.4}, {"order": "spins opposed in none of the Np–Np pairs at 6.94 Å, all at 7.17 Å and none at 9.18 Å", "energy_meV_per_magnetic_atom": -0.4}, {"order": "spins opposed in all of the Np–Np pairs at 6.94 Å, none at 7.17 Å and none at 9.18 Å", "energy_meV_per_magnetic_atom": -0.4}, {"order": "spins opposed in all of the Np–Np pairs at 6.94 Å, none at 7.17 Å and all at 9.18 Å", "energy_meV_per_magnetic_atom": -0.4}, {"order": "parallel spins", "energy_meV_per_magnetic_atom": 0}]}, "ground_state": {"method": "r²SCAN+U", "program": "dft", "energy_above_hull_meV_per_atom": 42}, "notes_on_the_results": {"notes": ["By their coarse meshes of k-points, the list's energies can be several meV off.", "The lowest orders that were compared lie within 1 meV per magnetic atom of each other, so in this method the crystal would order only below about 10 K, if at all, unless other pairs of spins couple more strongly.", "The magnetic order is undecided, since the lowest states are too close to rank with confidence. One of them has opposed spins and no net moment, and the values are for another.", "This is the lowest state found from eight collinear starts. The list's distances and energies, per Np, are from rougher runs with fewer k-points, on the structure relaxed from parallel spins. With the full k-points, and relaxed only where that promised a gain, the best other state lies 0.1 meV per Np higher. The gap depends on the order: in r²SCAN+U and on the same k-points, another state, with opposed spins and no net moment, has a gap that is 0.09 eV wider. The list leaves out further states, from 0.0 up.", "The electrons with a U may settle in several states, and this is the lowest that a search found in this cell."]}}